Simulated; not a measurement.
{"formula": "Na3PdBr6", "space_group": "R-3", "property": "relaxed structure and formation energy", "method": {"name": "r²SCAN+rVV10", "program": "dft", "known_error": "On compounds with a large volume per atom in our tests, it missed measured formation enthalpies by 0.06 eV per atom and volumes by 1.7% on average. Its competing phases and elements may have used any of our builds. Put on one zero, their energies agreed within 0.13 meV per atom in nine of ten, but about one magnetic run in fifty ended in another state."}, "notes": ["A learned potential took the relaxation's first steps, and DFT finished it. No distortion of lower symmetry was looked for, except any that an order of spins or orbitals brings, so the crystal may be unstable against one.", "The hull is built from a list of measured and predicted phases of these elements, in the same method. Most of those were relaxed by a learned potential and then loosely by DFT, which in a few left the potential's cell as it was.", "In our tests the cohesive energies of 22 transition metals missed by 0.4 eV per atom on average, and a compound carries its elements' errors in proportion.", "The states at the Fermi level are averaged over about 0.1 eV.", "A label such as Pd1 counts that element's sites, in the structure's order.", "The formation energy is relative to bcc Na, fcc Pd (ferromagnetic in r²SCAN+rVV10, unlike the real metal; the moments lower that metal by about 10 meV per Pd atom) and solid Br₂.", "Our list of phases has no other structure of this formula, so none was compared.", "Without a U, r²SCAN+rVV10 can turn an insulating oxide or halide with moments into a metal.", "r²SCAN+rVV10 can give a metal moments that are too large, or that the real one lacks, and can choose the wrong order."], "caution": "Some of these results are doubtful; see the notes after them.", "structure": {"cell": {"a": 11.57, "c": 14.348}, "sites": [["Na", "18f", 0.059, 0.4694, 0.3737], ["Pd", "3a", 0, 0, 0], ["Pd", "3b", 0, 0, 0.5], ["Br", "18f", -0.0051, 0.1825, 0.8972], ["Br", "18f", 0.059, 0.1991, 0.3955]], "relaxed_in": "r²SCAN+rVV10", "before_relaxation": {"source": "a calculated one from the Alexandria database", "space_group": "R-3", "cell": {"a": 11.891, "c": 14.577}, "sites": [["Na", "18f", 0.062, 0.4763, 0.3694], ["Pd", "3a", 0, 0, 0], ["Pd", "3b", 0, 0, 0.5], ["Br", "18f", 0.0022, 0.1829, 0.8988], ["Br", "18f", 0.065, 0.2001, 0.3965]]}}, "values": {"formation_energy_eV_per_atom": -1.154, "energy_above_hull_meV_per_atom": 67, "cohesive_energy_eV_per_atom": 2.83, "band_gap_eV": 0.0, "states_at_fermi_level_per_eV_per_atom": 0.55, "unenhanced_sommerfeld_coefficient_mJ_per_K2_per_mol_of_atoms": 1.3, "density_g_per_cm3": 3.92, "volume_Å3_per_atom": 27.72, "magnetic_order": "ferromagnetic", "kind_of_order_is_decided_in_this_method": true, "net_moment_μB_per_formula_unit": 1.0, "dimensions_of_bonding": 3, "is_polar": false, "nearest_neighbours_Å": {"Pd–Br": 2.54, "Na–Br": 2.9}, "neighbours": {"Na": "6 Br at 2.90 to 3.14 Å", "Pd1": "6 Br at 2.60 Å [PdBr₆ octahedron]", "Pd2": "6 Br at 2.54 Å [PdBr₆ octahedron]", "Br1": "1 Pd at 2.60 Å and 3 Na (1 at 2.91 and 2 at 2.92 Å)", "Br2": "1 Pd at 2.54 Å and 3 Na (1 at 2.90, 1 at 2.96 and 1 at 3.14 Å)"}, "lowest_mixture_of_other_formulas": [{"formula": "NaBr", "space_group": "Fm-3m", "share_of_atoms": 0.5, "formation_energy_eV_per_atom": -1.8, "structure_is_from": "the Materials Project"}, {"formula": "Pd3Br8", "space_group": "P4_32_12", "share_of_atoms": 0.275, "formation_energy_eV_per_atom": -0.371, "structure_is_by_analogy": true}, {"formula": "Na2PdBr6", "space_group": "P2_1/c", "share_of_atoms": 0.225, "formation_energy_eV_per_atom": -0.973, "structure_is_from": "OQMD"}], "energy_above_that_mixture_meV_per_atom": 67}, "notes_on_the_results": {"notes": ["Through its 6 Br, Na shares edges with 4 Na and 2 Pd, and corners with 4 Na (Na–Br–Na 114 to 132°) and 2 Pd. Through its 6 Br, each Pd shares edges with 6 Na, and corners with 6 Na.", "The Pd ions lie on a symmetry axis and, by a rough count from the net moment, may have their d level partly filled. Uniform strains that split it led to no clearly lower state, but no run started from a Jahn–Teller distortion that alternates from ion to ion. So r²SCAN+rVV10 could have missed a gap that needs such a distortion, or an order of the orbitals or charges."]}, "run_times": {"relaxation_and_ground_state": ["The learned potential PET-MAD, first guess at the structure, which DFT may not use (20 atoms): 13 s on 4 vCPUs (Intel Xeon).", "r²SCAN+rVV10 single point, 11 runs (spin-polarised): from 6 s (20 atoms, 32 k-points, light settings) to 51 s (20 atoms, 196 k-points) on 16 vCPUs, summing to 3.9 min.", "r²SCAN+rVV10 single point (20 atoms, 32 k-points, light settings): 22 s on 4 vCPUs (Intel Xeon).", "r²SCAN+rVV10 relaxation (20 atoms, 81 k-points, spin-polarised, 6 steps): 44 s on 16 vCPUs (Intel Xeon).", "r²SCAN+rVV10 single point with band energies, 2 runs (20 atoms, 196 k-points, spin-polarised): 54 s (bands at 7 k-points) and 61 s (bands at 78 k-points) on 16 vCPUs (Intel Xeon).", "Together these used 1.8 vCPU-hours."]}}